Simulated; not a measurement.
{"series": "CHCCHC* → CHCCH* + C*, on the clean faces of conductors", "what_changes": "the face", "about": "These values are gathered from the members' own records, and the series may have further members that aren't given here. A pair of members is compared in the methods that have both. The methods disagree on it if two put it in opposite orders, each by more than any stated margin, and it's otherwise too close to tell if one is within that margin. Signs are counted likewise. A percentage is null where the mean size is within the margin. Agreement between methods doesn't show that they're right.", "quantities": [{"quantity": "the reaction's energy, in eV", "methods_and_checks": ["Plane-wave PAW DFT. rev-vdW-DF2 made the structures and vibrations, from starts that learned potentials proposed, and r²SCAN+rVV10, optB88-vdW and RPBE are single points on those structures. optB88-vdW is close kin to rev-vdW-DF2, so their agreement shows little, and RPBE has no dispersion, so it binds large fragments too weakly. A star marks what is adsorbed. Each fragment is alone in its cell on a clean face, where a film that grows is crowded and rough. Energies are electronic, with no zero-point energy unless they say so. Against 9 binding energies of H, O and small molecules on Ru, Rh and Ir, derived from measurements, the mean absolute error was 0.33 eV (29% of the mean size) in rev-vdW-DF2, 0.49 (43%) in r²SCAN+rVV10, 0.33 (29%) in optB88-vdW and 0.29 (25%) in RPBE. In rev-vdW-DF2, all of them were too strong. RPBE's error is mostly that of NH₃ and two alkanes, which it binds too weakly or not at all. In rev-vdW-DF2, 7 differences between them of over 0.2 eV (0.61 on average) were 25% off, and 100% had the right sign. So rev-vdW-DF2 missed our pass mark (0.2 eV and 25%, with differences under 50% off and 85% right in sign). Trends between faces are barely tested. No measured case had a halogen, a precursor or a large ligand, or was on Mo or a compound."], "members": [{"member": "Ir(111)", "rev-vdW-DF2": 0.14, "r²SCAN+rVV10": 0.07, "optB88-vdW": 0.16, "RPBE": 0.17}, {"member": "Rh(100)", "rev-vdW-DF2": -0.34, "r²SCAN+rVV10": -0.46, "optB88-vdW": -0.3, "RPBE": -0.29}], "agreement": {"margin": 0.05, "all methods but RPBE": {"on_each_member's_sign": {"agree": 2, "disagree": 0}, "on_each_pair's_order": {"agree": 1, "disagree": 0}}, "all methods": {"on_each_member's_sign": {"agree": 2, "disagree": 0}, "on_each_pair's_order": {"agree": 1, "disagree": 0}}, "r²SCAN+rVV10 against rev-vdW-DF2": {"on_each_member's_sign": {"agree": 2, "disagree": 0}, "on_each_pair's_order": {"agree": 1, "disagree": 0}, "mean_difference": -0.095, "mean_absolute_difference_as_percent_of_the_mean_size": 39.6, "mean_absolute_difference_in_changes_between_members_as_percent_of_their_mean_size": 10.4}, "optB88-vdW against rev-vdW-DF2": {"on_each_member's_sign": {"agree": 2, "disagree": 0}, "on_each_pair's_order": {"agree": 1, "disagree": 0}, "mean_difference": 0.03, "mean_absolute_difference_as_percent_of_the_mean_size": 12.5, "mean_absolute_difference_in_changes_between_members_as_percent_of_their_mean_size": 4.2}, "RPBE against rev-vdW-DF2": {"on_each_member's_sign": {"agree": 2, "disagree": 0}, "on_each_pair's_order": {"agree": 1, "disagree": 0}, "mean_difference": 0.04, "mean_absolute_difference_as_percent_of_the_mean_size": 16.7, "mean_absolute_difference_in_changes_between_members_as_percent_of_their_mean_size": 4.2}}}, {"quantity": "the barrier, as the rise from the reactants to the highest of them, the top and the products, in eV", "methods_and_checks": ["Plane-wave PAW DFT. rev-vdW-DF2 made the structures and vibrations, from starts that learned potentials proposed, and r²SCAN+rVV10, optB88-vdW and RPBE are single points on those structures. optB88-vdW is close kin to rev-vdW-DF2, so their agreement shows little, and RPBE has no dispersion, so it binds large fragments too weakly. A star marks what is adsorbed. Each fragment is alone in its cell on a clean face, where a film that grows is crowded and rough. Energies are electronic, with no zero-point energy unless they say so. Against 15 barriers of small molecules on Ru, Rh, Ir and NiAl, derived from measurements (three are those of functionals that match molecular beams, one of them RPBE), the mean absolute error was 0.41 eV (46% of the mean size) in rev-vdW-DF2, 0.50 (55%) in r²SCAN+rVV10, 0.35 (39%) in optB88-vdW and 0.16 (18%) in RPBE. On average rev-vdW-DF2 put the 7 from the gas 0.56 eV (77%) too low, the 5 splittings on the surface 0.29 eV (31%) too low and the 3 recombinations 0.28 eV (22%) too high. In rev-vdW-DF2, 29 differences between them of over 0.2 eV (0.87 on average) were 58% off, and 86% had the right sign. So rev-vdW-DF2 missed our pass mark (0.2 eV and 25%, with differences under 50% off and 85% right in sign). RPBE met it. Trends between faces are barely tested. No measured case had a halogen, a precursor or a large ligand, or was on Mo or a silicide."], "members": [{"member": "Ir(111)", "rev-vdW-DF2": 1.58, "r²SCAN+rVV10": 1.7, "optB88-vdW": 1.57, "RPBE": 1.59}, {"member": "Rh(100)", "rev-vdW-DF2": 0.83, "r²SCAN+rVV10": 0.79, "optB88-vdW": 0.9, "RPBE": 0.9}], "agreement": {"margin": 0.05, "all methods but RPBE": {"on_each_member's_sign": {"agree": 2, "disagree": 0}, "on_each_pair's_order": {"agree": 1, "disagree": 0}}, "all methods": {"on_each_member's_sign": {"agree": 2, "disagree": 0}, "on_each_pair's_order": {"agree": 1, "disagree": 0}}, "r²SCAN+rVV10 against rev-vdW-DF2": {"on_each_member's_sign": {"agree": 2, "disagree": 0}, "on_each_pair's_order": {"agree": 1, "disagree": 0}, "mean_difference": 0.04, "mean_absolute_difference_as_percent_of_the_mean_size": 6.6, "mean_absolute_difference_in_changes_between_members_as_percent_of_their_mean_size": 21.3}, "optB88-vdW against rev-vdW-DF2": {"on_each_member's_sign": {"agree": 2, "disagree": 0}, "on_each_pair's_order": {"agree": 1, "disagree": 0}, "mean_difference": 0.03, "mean_absolute_difference_as_percent_of_the_mean_size": 3.3, "mean_absolute_difference_in_changes_between_members_as_percent_of_their_mean_size": 10.7}, "RPBE against rev-vdW-DF2": {"on_each_member's_sign": {"agree": 2, "disagree": 0}, "on_each_pair's_order": {"agree": 1, "disagree": 0}, "mean_difference": 0.04, "mean_absolute_difference_as_percent_of_the_mean_size": 3.3, "mean_absolute_difference_in_changes_between_members_as_percent_of_their_mean_size": 8.0}}}]}